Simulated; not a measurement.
{"formula": "Ag2MgTiSe4", "space_group": "I-4", "property": "second-order optical susceptibility", "method": {"name": "r²SCAN perturbation theory to third order, for the electrons at low frequency with the ions held, on the structure from r²SCAN+rVV10", "program": "The DFT code, with our own scripts for the figures over directions", "known_error": "In our tests on CdTe, ZnGeP₂, GaAs and ZnO, whose gaps in r²SCAN are under 1.5 eV, the largest entries were 1.2, 1.2, 1.35 and 3.2 times those measured with infrared light (ZnO's by Zu et al., arXiv:2304.14532), and a smaller entry was far rougher."}, "notes": ["The response has local fields but no excitons, and keeps r²SCAN's own gap, which is about 1.3 eV on its k-mesh, though a mesh can miss the band edges.", "d is half of χ⁽²⁾, in Voigt's notation with x, y and z along a, b and c. Symmetry, and Kleinman's at low frequency, gives the entries that aren't listed, and all change sign in the inverted crystal.", "A powder's d is Kurtz and Perry's root mean square over orientations, which ignores phase matching. The largest d is a size, without its sign.", "The remaining notes are on the crystal's structure and ground state.", "r²SCAN+rVV10 puts Cu's and Ag's filled d levels too high, so such a compound's gap is typically 0.6 to 1.1 eV too narrow, and can close."], "structure": {"cell": {"a": 5.984, "c": 11.459}, "sites": [["Ag", "2a", 0, 0, 0], ["Ag", "2c", 0, 0.5, 0.25], ["Mg", "2b", 0, 0, 0.5], ["Ti", "2d", 0, 0.5, 0.75], ["Se", "8g", 0.2267, 0.2622, 0.6303]], "relaxed_in": "r²SCAN+rVV10", "starting_structure": "a calculated one from the Alexandria database"}, "values": {"powder_d_pm_per_V": 61.0, "largest_d_with_pump_and_harmonic_polarised_alike_pm_per_V": 83.3, "light_polarised_for_that_d": "at θ = 55° from z and φ = −35° from x", "d_pm_per_V": {"d14": 68.0, "d31": -23.9}, "refractive_indices_for_light_polarised": {"across c": 2.754, "along c": 2.664}, "miller_ratio_pm_per_V": 0.23}, "ground_state": {"method": "r²SCAN+rVV10", "program": "dft", "energy_above_hull_meV_per_atom": 90, "magnetic_order": "none"}, "notes_on_the_results": {"notes": ["Miller's ratio is the powder's d over the cube of the mean linear susceptibility. The run bounds its own numerical error at 0.03 pm/V in an entry of d."]}, "run_times": {"this_property": ["r²SCAN DFPT Raman tensors and χ⁽²⁾ with their ground state (8 atoms, 4×4×4 k-mesh, 5×5×5 k-mesh for the density and further k-points of its own for the field's response): 52 s on 16 vCPUs (AMD EPYC)."]}}